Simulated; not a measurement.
{"formula": "Ni6Cu5Al", "space_group": "Immm", "property": "magnetocrystalline anisotropy and orbital moments", "method": {"name": "r²SCAN with spin–orbit coupling, in the projected form, by second variation, summed by tetrahedra, without the spins' canting", "program": "dft", "known_error": "On 20 ferromagnetic metals in our tests, given their measured structures and orders, it had the measured easy direction for 16 and the anisotropy constant within a factor of two for 10, but another order can reverse its sign. r²SCAN has no unique form for spins that can tilt. On 60 random magnets with small cells, in the DFT code but with smearing, older PAW data and coarser k-meshes, the spin–orbit part in its multicollinear form, which we trust less, differed from the projected form's by a median of 21%, and had the other sign for 6."}, "notes": ["The anisotropy is for 0 K, and includes the dipolar energy. We haven't tested the orbital moments against measurements."], "caution": "The crystal's structure or ground state is in some doubt; see the notes after the results.", "structure": {"cell": {"a": 3.582, "b": 6.876, "c": 10.71}, "sites": [["Ni", "4g", 0, 0.2526, 0], ["Ni", "8l", 0, 0.2485, 0.3335], ["Cu", "2b", 0, 0.5, 0.5], ["Cu", "4i", 0, 0, 0.1654], ["Cu", "4j", 0.5, 0, 0.3299], ["Al", "2c", 0.5, 0.5, 0]], "relaxed_in": "r²SCAN", "starting_structure": "a calculated one from the Alexandria database"}, "values": {"anisotropy_constant_MJ_per_m3": 0.022, "anisotropy_energy_meV_per_magnetic_atom": 0.003, "easy_axis": "a", "hard_axis": "b", "direction_is_clear_of_the_k_point_error": true, "orbital_moments_μB": {"spins along a": {"Ni1": 0.011, "Ni2": 0.008}, "spins along c": {"Ni1": 0.011, "Ni2": 0.007}}}, "ground_state": {"method": "r²SCAN", "program": "dft", "energy_above_hull_meV_per_atom": 67, "magnetic_order": "antiferromagnetic", "kind_of_order_is_decided_in_this_method": false}, "notes_on_the_results": {"notes": ["In the calculated order, spins are opposed in all of the Ni2–Ni2 pairs at 2.53 Å and in none of the Ni1–Ni1 pairs at 3.40 Å. An element's sites are numbered as they come in the structure. The real crystal's pattern can be another.", "Spin–orbit coupling is added to the collinear state by second variation. In r²SCAN the spin moments within atomic spheres are Ni1 ±0.17, Ni2 ±0.09 μB.", "The easiest direction is a. Spins along c cost 0.0030 meV per magnetic atom more, and along b, the hardest, 0.0038. The barrier between the first two is K = 0.0220 MJ/m³, to within about 0.0036 from the k-points and how they are summed.", "In meV per magnetic atom, the energy along c less that along a is made of +0.0034 from spin–orbit coupling in second variation with smearing, −0.0005 from removing the smearing and +0.0001 from the dipolar fields between the atoms (without a sample's shape). Half the change in each element's spin–orbit energy is Ni +0.0046, Cu −0.0012, Al +0.0000. That splits what two elements cause together equally between them, and would add up to the first part if second order were exact.", "Orbital moments are means over a site's atoms, projected on orthogonalised (Löwdin) atomic orbitals, in second variation, and positive where parallel to the atom's spin.", "The dipolar part is summed over the spin density of the run without spin–orbit coupling. It leaves out each atom's field on itself, taking an atom to be all the points that lie nearest to it.", "In its projected form, r²SCAN sees the spin density only along the direction that is being tested, so a tilt of the spins away from that direction has no exchange field. Symmetry lets the spins cant when they lie along some of these directions. The projected form leaves out the energy of that canting, which can exceed the whole anisotropy, and reverse its sign.", "The finest k-mesh has 1,296 points. The directions' energies are summed on it by tetrahedra, which have no smearing but converge more slowly with the k-mesh. The density, the spin and orbital moments and the elements' shares have a Gaussian smearing of 0.1 eV. The PAW data and the cutoff, of 528 eV, are the defaults of the DFT code.", "The remaining notes are on the crystal's structure and ground state.", "The magnetic order is undecided, since the lowest states are too close to rank with confidence. DFT often gives a metal weak moments that the real one lacks, so this one's may not be real."]}, "run_times": {"this_property": ["r²SCAN single point (24 atoms, 162 k-points, spin-polarised): 29 s on 16 vCPUs (Intel Xeon).", "NumPy and SciPy, dipolar sum over the spin density: 8 s on 16 vCPUs (Intel Xeon).", "r²SCAN single point with force-theorem magnetic anisotropy, continued from the converged state (24 atoms, 162 k-points, 1,296-point k-mesh for the non-self-consistent bands, spin-polarised): 5.5 min on 16 vCPUs (Intel Xeon).", "Together these used 98 vCPU-minutes."]}}